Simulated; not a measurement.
{"formula": "BiCuSe2", "space_group": "Pnma", "property": "Seebeck coefficient against doping and temperature", "of": {"carriers": "electrons"}, "method": {"name": "Boltzmann equation at a constant relaxation time, on r²SCAN's bands with spin–orbit coupling and without rVV10", "program": "The DFT code and BoltzTraP2 26.3.1", "known_error": "In our tests on 18 doped crystals with gaps under 1 eV in r²SCAN, it missed 76 measured coefficients by 24 μV/K in the median, and nine in ten by under 100. Our checks add no k-points between the lines that a note describes, so a value can occasionally be off by several times what they show, above all where many bands cross near an edge, as in a supercell."}, "notes": ["The undoped values hang on the gap, and the coefficient above all on the assumption that electrons and holes have the same relaxation time. At 300 K they hold only for a perfect crystal, since a real one's defects can outnumber so few carriers.", "Each mass is that of one parabolic band with as many electrons and the same conductivity or Seebeck coefficient. Those are of the electrons alone, and count the undoped crystal's own among them.", "The values without an axis are for grains of all orientations side by side.", "While one sign of carrier conducts, the coefficient depends on how the relaxation time changes with energy, and not on its length. The second set of values has scattering in proportion to the density of states, which in doped crystals missed measurements by more, nearly always falling short, and sometimes had the wrong sign.", "The highest power factor is sought among the dopings of 10¹⁷ to 10²¹ per cm³ that give the coefficient the carriers' own sign, and leave the Fermi level within 0.5 eV of the gap.", "Doping only moves the Fermi level in the static crystal's bands, which is crude at 10²¹ per cm³. Phonon drag and polarons are left out, and whether the crystal can be so doped or so heated isn't calculated.", "The remaining notes are on the crystal's structure and ground state.", "The ground state's band edges weren't searched for again with spin–orbit coupling, so its gap with that may be too wide. The ground state's two gaps alone don't show whether spin–orbit coupling has inverted the bands.", "r²SCAN+rVV10 puts Cu's and Ag's filled d levels too high, so such a compound's gap is typically 0.6 to 1.1 eV too narrow, and can close.", "With spin–orbit coupling a gap in r²SCAN+rVV10 is usually too narrow, unless the bands are inverted, so it needn't be nearer the real one than the gap without."], "caution": "Some of these results are doubtful; see the notes after them.", "values": {"net_doping_per_cm3": [1e+18, 1e+19, 1e+20, 1e+21], "seebeck_coefficient_microvolt_per_K": {"300 K": [-545, -355, -198, -81], "600 K": [-242, -379, -298, -129], "900 K": [-141, -171, -284, -158]}, "seebeck_coefficient_with_scattering_by_density_of_states_microvolt_per_K": {"300 K": [-420, -227, -74, -39], "600 K": [-243, -299, -186, -84], "900 K": [-136, -156, -220, -126]}, "seebeck_coefficient_by_axis_microvolt_per_K": {"a": {"300 K": [-560, -369, -211, -86], "600 K": [-314, -414, -310, -135], "900 K": [-227, -249, -310, -164]}, "b": {"300 K": [-528, -338, -184, -88], "600 K": [-113, -321, -296, -138], "900 K": [-14, -52, -248, -165]}, "c": {"300 K": [-536, -345, -186, -54], "600 K": [-259, -367, -269, -94], "900 K": [-135, -161, -254, -119]}}, "conductivity_over_relaxation_time_1e18_per_ohm_m_s": {"300 K": [0.047, 0.46, 4.2, 33], "600 K": [0.31, 0.5, 3.5, 29], "900 K": [1.9, 1.9, 3.6, 26]}, "conductivity_over_relaxation_time_by_axis_1e18_per_ohm_m_s": {"a": {"300 K": [0.067, 0.66, 6.4, 56], "600 K": [0.47, 0.78, 5.7, 50], "900 K": [2.8, 2.9, 6.0, 46]}, "b": {"300 K": [0.04, 0.39, 3.4, 23], "600 K": [0.29, 0.41, 2.7, 22], "900 K": [1.8, 1.9, 2.9, 21]}, "c": {"300 K": [0.034, 0.33, 3.0, 19], "600 K": [0.18, 0.3, 2.1, 15], "900 K": [0.95, 0.99, 1.9, 12]}}, "undoped_seebeck_coefficient_microvolt_per_K": {"300 K": -385, "600 K": -212, "900 K": -138}, "undoped_seebeck_coefficient_with_scattering_by_density_of_states_microvolt_per_K": {"300 K": -549, "600 K": -226, "900 K": -134}, "undoped_seebeck_coefficient_by_axis_microvolt_per_K": {"a": {"300 K": -417, "600 K": -290, "900 K": -224}, "b": {"300 K": -277, "600 K": -76, "900 K": -10}, "c": {"300 K": -466, "600 K": -234, "900 K": -132}}, "undoped_conductivity_over_relaxation_time_1e18_per_ohm_m_s": {"300 K": 0.0027, "600 K": 0.3, "900 K": 1.8}, "undoped_conductivity_over_relaxation_time_by_axis_1e18_per_ohm_m_s": {"a": {"300 K": 0.0038, "600 K": 0.45, "900 K": 2.8}, "b": {"300 K": 0.0025, "600 K": 0.28, "900 K": 1.8}, "c": {"300 K": 0.0018, "600 K": 0.18, "900 K": 0.95}}, "undoped_carriers_of_each_sign_per_cm3": {"300 K": 4.3e+16, "600 K": 6e+18, "900 K": 4.1e+19}, "fermi_level_above_the_conduction_band_bottom_eV": {"300 K": [-0.08, -0.02, 0.05, 0.16], "600 K": [-0.16, -0.13, -0.01, 0.14], "900 K": [-0.17, -0.16, -0.09, 0.11]}, "conductivity_mass_in_electron_masses": {"300 K": [0.6, 0.61, 0.67, 0.86], "600 K": [0.79, 0.79, 0.82, 0.97], "900 K": [0.95, 0.95, 0.96, 1.1]}, "seebeck_mass_in_electron_masses": {"300 K": [1.5, 1.6, 2.0, 2.8], "600 K": [2.3, 2.3, 2.4, 2.5], "900 K": [2.3, 2.3, 2.3, 2.2]}, "highest_power_factor_over_relaxation_time_1e10_W_per_m_K2_s": {"300 K": 24, "600 K": 51, "900 K": 66}, "doping_at_that_power_factor_per_cm3": {"300 K": 5e+20, "600 K": 6e+20, "900 K": 8e+20}, "seebeck_coefficient_at_that_power_factor_microvolt_per_K": {"300 K": -113, "600 K": -161, "900 K": -173}, "gap_of_these_bands_eV": 0.37}, "structure": {"cell": {"a": 6.484, "b": 4.082, "c": 14.851}, "sites": [["Bi", "4c", 0.2299, 0.25, 0.0572], ["Cu", "4c", 0.2485, 0.25, 0.8289], ["Se", "4c", 0.1347, 0.25, 0.4002], ["Se", "4c", 0.3812, 0.25, 0.6774]], "relaxed_in": "r²SCAN+rVV10", "starting_structure": "a calculated one from the Open Quantum Materials Database"}, "ground_state": {"method": "r²SCAN+rVV10", "program": "dft", "energy_above_hull_meV_per_atom": 26, "magnetic_order": "none"}, "notes_on_the_results": {"notes": ["The undoped crystal's own electrons and holes change the coefficient by 10 μV/K or more up to 10¹⁹ per cm³ at 600 K and up to 10²⁰ at 900 K, and the second set's often at heavier doping and lower temperature too. Those values hang on the gap, and on giving electrons and holes the same relaxation time. r²SCAN usually makes a gap too narrow.", "The bands have a gap of 0.37 eV, against a gap of 0.54 eV without spin–orbit coupling.", "The sums count the calculated bands' states within 1.2 eV of the band edges, with BoltzTraP2's limit on the Fermi function's argument (fd._FD_XMAX) set to 60. For the second set, our script finds the mean squared velocity at each energy in bins of 0.005 meV, on up to eight randomly shifted k-meshes.", "BoltzTraP2 interpolated the bands from 891 k-points that symmetry leaves distinct, and misses further points near the edges by about 1 meV. The crystal's lattice planes lie up to 14.9 Å apart, so each k-point near a band edge was put on a line of 16 across the zone, at right angles to those planes. As a check, the sums were repeated with lines of half as many, and with a Fourier series that is smoother from one line to the next, each time with other random shifts. That changes the given tables of Seebeck coefficients and conductivities by 2% or less, with a coefficient's size taken as at least 86 μV/K and at most 500.", "The remaining notes are on the crystal's structure and ground state.", "Learned potentials relaxed some other structures of this formula and put them higher, and DFT didn't calculate them, so one may still be lower."]}, "run_times": {"this_property": ["r²SCAN single point, 2 runs (16 atoms): 14 s (24 k-points) and 27 s (100 k-points) on 4 vCPUs (AMD EPYC).", "r²SCAN single point with band energies, 2 runs (16 atoms, 64 k-points): 12 s (bands at 27 k-points) and 23 s (bands at 95 k-points) on 16 vCPUs (AMD EPYC).", "r²SCAN single point with band energies (16 atoms, 64 k-points, bands at 6 k-points): 31 s on 4 vCPUs (AMD EPYC).", "r²SCAN+SOC single point with band energies, 4 runs (16 atoms, 48 k-points): from 51 s (bands at 81 k-points) to 1.8 min (bands at 80 k-points) on 16 vCPUs, summing to 5.2 min.", "r²SCAN+SOC single point with band energies, 4 runs (16 atoms, 48 k-points): from 1.9 min (bands at 152 k-points) to 4.5 min (bands at 153 k-points) on 16 vCPUs (Intel Xeon), summing to 14 min.", "BoltzTraP2, band interpolation and Boltzmann transport, 3 runs (16 atoms, 16 bands): from 13 s (467 irreducible k-points) to 35 s (891 irreducible k-points) on 4 vCPUs (AMD EPYC), summing to 81 s.", "Together these used 5.6 vCPU-hours."]}}